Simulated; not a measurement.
{"formula": "Sr3CdTa2O9", "space_group": "C2", "property": "relaxed structure and formation energy", "method": {"name": "r²SCAN", "program": "dft", "known_error": "On oxides and halides in our tests, it missed measured formation enthalpies by 0.07 eV per atom and volumes by 1% on average. Its competing phases and elements may have used any of our builds. Put on one zero, their energies agreed within 0.13 meV per atom in nine of ten, but about one magnetic run in fifty ended in another state."}, "notes": ["A learned potential took the relaxation's first steps, and DFT finished it. No distortion of lower symmetry was looked for, except any that an order of spins or orbitals brings, so the crystal may be unstable against one.", "The values with spin–orbit coupling rest on a further run, with no atom moved. All the others leave it out.", "The hull is built from a list of measured and predicted phases of these elements, in the same method. Most of those were relaxed by a learned potential and then loosely by DFT, which in a few left the potential's cell as it was.", "In our tests the cohesive energies of 22 transition metals missed by 0.4 eV per atom on average, and a compound carries its elements' errors in proportion.", "A label such as Sr1 counts that element's sites, in the structure's order.", "The formation energy is relative to fcc Sr (ferromagnetic in r²SCAN, unlike the real metal; the moments lower that metal by about 8 meV per Sr atom), hcp Cd, bcc Ta and O₂ molecules.", "Our list of phases has no other structure of this formula, so none was compared.", "In a wide-gap oxide of Ti, V, Nb, Ta, Mo or W, the gap in r²SCAN is typically 0 to 15% below the measured edge of absorption, by our tests.", "With spin–orbit coupling a gap in r²SCAN is usually too narrow, so it needn't be nearer the real one than the gap without."], "structure": {"cell": {"a": 9.788, "b": 5.811, "c": 7.198, "beta": 91.05}, "sites": [["Sr", "2a", 0, 0, 0], ["Sr", "4c", 0.1596, 0.5114, 0.6707], ["Cd", "2b", 0, 0.0171, 0.5], ["Ta", "4c", 0.1729, 0.5089, 0.169], ["O", "2a", 0, 0.4484, 0], ["O", "4c", 0.0728, 0.7436, 0.301], ["O", "4c", 0.1287, 0.2842, 0.3518], ["O", "4c", 0.1555, 0.0889, 0.7207], ["O", "4c", 0.227, 0.7508, 0.9698]], "relaxed_in": "r²SCAN", "before_relaxation": {"source": "a guess, made by putting other elements into another crystal's structure, and relaxing or resizing it with learned potentials", "space_group": "C2", "cell": {"a": 9.787, "b": 5.804, "c": 7.201, "beta": 90.92}, "sites": [["Sr", "2a", 0, 0, 0], ["Sr", "4c", 0.1606, 0.5111, 0.6711], ["Cd", "2b", 0, 0.0162, 0.5], ["Ta", "4c", 0.1724, 0.5087, 0.1696], ["O", "2a", 0, 0.4469, 0], ["O", "4c", 0.0723, 0.7447, 0.2999], ["O", "4c", 0.1271, 0.2846, 0.3518], ["O", "4c", 0.1564, 0.0879, 0.7201], ["O", "4c", 0.2272, 0.7492, 0.969]]}}, "values": {"formation_energy_eV_per_atom": -3.032, "energy_above_hull_meV_per_atom": 2, "cohesive_energy_eV_per_atom": 6.23, "band_gap_eV": 4.21, "gap_is_direct": false, "least_direct_gap_eV": 4.41, "density_g_per_cm3": 7.15, "volume_Å3_per_atom": 13.65, "magnetic_order": "none", "formation_energy_with_spin_orbit_eV_per_atom": -3.03, "band_gap_with_spin_orbit_eV": 4.09, "least_direct_gap_with_spin_orbit_eV": 4.3, "dimensions_of_bonding": 3, "is_polar": true, "nearest_neighbours_Å": {"Ta–O": 1.9, "Cd–O": 2.22, "Sr–O": 2.48}, "neighbours": {"Sr1": "12 O (7 at 2.60 to 2.71 and 5 at 3.05 to 3.26 Å) [distorted SrO₁₂ cuboctahedron]", "Sr2": "10 O at 2.48 to 3.18 Å [2 more O at 3.38 to 3.41 Å]", "Cd": "6 O (2 at 2.22, 2 at 2.26 and 2 at 2.28 Å) [CdO₆ octahedron, angles 80 to 111°]", "Ta": "6 O at 1.90 to 2.10 Å [TaO₆ octahedron, uneven bonds, angles 84 to 95°]", "O1": "2 Ta at 2.10 Å (161° apart) and 3 Sr (1 at 2.61 and 2 at 2.89 Å)", "O2 and O3": "1 Ta at 1.91 to 1.94 Å, 1 Cd at 2.26 to 2.28 Å (Ta–O–Cd 157 to 166°) and 4 Sr (2 at 2.62 to 2.71 and 2 at 3.05 to 3.26 Å)", "O4": "1 Ta at 1.90 Å, 1 Cd at 2.22 Å and 2 Sr at 2.48 and 2.60 Å", "O5": "2 Ta at 2.06 and 2.08 Å (163° apart) and 4 Sr (2 at 2.64 to 2.66 and 2 at 3.05 to 3.18 Å)"}, "shortest_distances_of_other_pairs_Å": {"Sr–Ta": 3.45, "Sr–Cd": 3.48, "Sr–Sr": 3.94, "Cd–Ta": 3.96}, "lowest_mixture_of_other_formulas": [{"formula": "Sr5Ta4O15", "space_group": "P-3c1", "share_of_atoms": 0.533, "formation_energy_eV_per_atom": -3.329, "structure_is_from": "the Materials Project"}, {"formula": "Sr4Ta2O9", "space_group": "P2_1/c", "share_of_atoms": 0.333, "formation_energy_eV_per_atom": -3.276, "structure_is_from": "Alexandria"}, {"formula": "CdO", "space_group": "Fm-3m", "share_of_atoms": 0.133, "formation_energy_eV_per_atom": -1.257, "structure_is_from": "the Materials Project"}], "energy_above_that_mixture_meV_per_atom": 2}, "notes_on_the_results": {"notes": ["Through its 12 O, Sr1 shares faces with 6 Sr, 2 Cd and 6 Ta, and corners with 10 Sr. Through its 10 O, Sr2 shares faces with 4 Sr, 1 Cd and 3 Ta, edges with 2 Sr, 2 Cd and 2 Ta, and corners with 9 Sr. Through its 6 O, Cd shares faces with 4 Sr, edges with 4 Sr, and corners with 6 Ta. Through its 6 O, Ta shares faces with 6 Sr, edges with 2 Sr, and corners with 3 Cd and 3 Ta (Ta–O–Ta 161 to 163°).", "The relaxed crystal is itself among the listed phases, one built by analogy with a form of Ba₃CdTa₂O₉.", "No moments survive from a start with parallel spins.", "The band gap is indirect, from a point near k = (0.47, 0.29, 0.17) to Γ. The least direct gap lies at a point near k = (0.33, 0, 0.42). Here k is in the reciprocal axes of the conventional cell."]}, "run_times": {"relaxation_and_ground_state": ["The learned potential PET-MAD, first guess at the structure, which DFT may not use (15 atoms): 14 s on 4 vCPUs (AMD EPYC).", "r²SCAN single point, 3 runs (15 atoms): from 20 s (36 k-points) to 59 s (180 k-points) on 4 vCPUs (Intel Xeon), summing to 1.9 min.", "r²SCAN relaxation (15 atoms, 48 k-points, 5 steps): 12 s on 16 vCPUs (Intel Xeon).", "r²SCAN single point with band energies, 2 runs (15 atoms, 48 k-points): 9 s (bands at 87 k-points) and 14 s (bands at 82 k-points) on 16 vCPUs.", "r²SCAN single point with band energies, 2 runs (15 atoms, 48 k-points): 28 s (bands at 15 k-points) and 36 s (bands at 25 k-points) on 4 vCPUs (Intel Xeon).", "r²SCAN+SOC single point with band energies, 2 runs (15 atoms, 36 k-points): 12 s (with a search for the band edges over many further k-points) and 13 s (bands at 13 k-points) on 16 vCPUs (AMD EPYC).", "Together these used 29 vCPU-minutes."]}}